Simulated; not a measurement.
{"formula": "CsMnZrS3", "space_group": "Cmcm", "property": "plasma frequency and Fermi velocity", "method": {"name": "r²SCAN+rVV10", "program": "The DFT code and BoltzTraP2 26.3.1", "known_error": "In our tests on 28 metals, its plasma frequencies missed the measured ones by 13% in the median and were mostly too high, most of all in the magnets Fe and FeSn, at 1.7 and 2.6 times the measured."}, "notes": ["BoltzTraP2 interpolated the bands from 2294 irreducible k-points. The sums over the Fermi surface are at 300 K, without spin–orbit coupling. The plasma frequency is Drude's, unscreened. All electrons are taken to have one mean free path λ, which isn't calculated. Correlations that make electrons heavier are left out.", "These are the figures of the magnetic order that is given, and can change much with that order.", "The remaining notes are on the crystal's structure and ground state.", "Without a U, r²SCAN+rVV10 can turn an insulating sulfide or selenide with moments into a metal, as r²SCAN did GaV₄S₈ in our tests, though most such metals had no gap in HSE06 either.", "r²SCAN+rVV10 can give a metal moments that are too large, or that the real one lacks, and can choose the wrong order."], "caution": "Some of these results are doubtful; see the notes after them.", "values": {"plasma_frequency_eV": 2.1, "rms_fermi_velocity_1e5_m_per_s": 4.39, "resistivity_times_mean_free_path_1e-16_ohm_m2": 51.3, "lowest_plasma_frequency_eV": 0.14, "highest_plasma_frequency_eV": 3.06, "resistivity_times_mean_free_path_along_best_axis_1e-16_ohm_m2": 25.9, "resistivity_times_mean_free_path_along_worst_axis_1e-16_ohm_m2": null, "spin_polarisation_of_current_percent": -100}, "structure": {"cell": {"a": 3.831, "b": 15.396, "c": 9.982}, "sites": [["Cs", "4c", 0, 0.2612, 0.25], ["Mn", "4c", 0, 0.5384, 0.25], ["Zr", "4a", 0, 0, 0], ["S", "4c", 0, 0.9476, 0.25], ["S", "8f", 0, 0.3866, 0.5479]], "relaxed_in": "r²SCAN+rVV10", "starting_structure": "a calculated one from the Alexandria database"}, "ground_state": {"method": "r²SCAN+rVV10", "program": "dft", "energy_above_hull_meV_per_atom": 16, "magnetic_order": "ferromagnetic", "kind_of_order_is_decided_in_this_method": false}, "notes_on_the_results": {"notes": ["The plasma frequency is 3.06 eV along c, 1.97 along a and 0.14 along b, with a root mean square of 2.10.", "The resistivity times λ is 25.9 × 10⁻¹⁶ Ω m² along c, 50.8 along a and 8800 along b, with a harmonic mean of 51.3. A product of over 999 isn't given as a value, since it is only rough, and the k-mesh's noise can make it far too low.", "The mean plasma frequency is 0.00 eV for the majority spin and 2.10 eV for the minority spin, which add in squares. In these sums the two spins have 0.00 and 0.22 states per eV and atom. With one relaxation time, the current's spin polarisation is 100%, in favour of the minority spin.", "A plasma frequency under 0.2 eV may be mostly the k-mesh's noise.", "The remaining notes are on the crystal's structure and ground state.", "The magnetic order is undecided, since the lowest states are too close to rank with confidence."]}, "run_times": {"this_property": ["r²SCAN+rVV10 single point with band energies, 13 runs (12 atoms, 320 k-points, spin-polarised): from 25 s (bands at 64 k-points) to 1.7 min (bands at 574 k-points) on 16 vCPUs (Intel Xeon), summing to 12 min.", "BoltzTraP2, band interpolation and Boltzmann transport, 5 runs (12 atoms, 6 bands): from 2 s (64 irreducible k-points) to 27 s (2,294 irreducible k-points) on 4 vCPUs (AMD EPYC), summing to 39 s.", "Together these used 3.3 vCPU-hours."]}}